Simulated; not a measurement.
{"formula": "BeI2", "space_group": "Ibam", "property": "point defect", "of": {"defect": "Mg on Be's site"}, "method": {"name": "r²SCAN+rVV10 supercell at one k-point, searched from several starting structures in PBEsol, corrected for its size, and set against HSE06's band edges", "program": "VASP 6.6.1, with our DFT code for the band edges and the permittivity, and pydefect 0.10.1 for the correction"}, "notes": ["Charges from +2 to −2 were calculated, in a supercell of 48 atoms whose images lie 12.0 Å apart. There, at one mean-value k-point, away from Γ, VASP relaxed 16 defect structures with PBEsol, and then, with r²SCAN+rVV10, the best at each charge that the defect held. A relaxation stops, often at its first step in the second functional, once it is predicted to gain under 4 meV more in the first or 8 meV in the second, and that gain is counted. One that runs out of steps may have up to 50 meV left. The size correction (after Kumagai and Oba) uses a static permittivity of 4.0 to 6.1 by axis.", "An electron that might trap itself beside it wasn't sought. Only the nearest neighbours are listed, so longer bonds may be left out. HSE06 often makes so wide a gap too narrow, by a few tenths of an eV or, in the widest, by over 2 eV, so levels may lie further from one edge or both than is given, and one just inside the true gap may be missed. The edges' error also passes into the formation energies of charged states, and of those with a shallow or localised carrier.", "The remaining notes are on the crystal's structure and ground state.", "A real form can lie above another if it is made at high pressure or temperature. DFT can also misrank two forms, as r²SCAN puts rutile above anatase, and hcp Co above bcc.", "The gap of a halide in r²SCAN+rVV10 is typically 25 to 35% too narrow, by our tests.", "With spin–orbit coupling a gap in r²SCAN+rVV10 is usually too narrow, so it needn't be nearer the real one than the gap without."], "caution": "Some of these results are doubtful; see the notes after them.", "values": {"host_band_gap_eV": 4.78, "stable_charges": [0], "transition_levels": [], "formation_energy_with_fermi_level_at_valence_band_top_eV": {"0": 0.42, "-1": 5.41, "-2": 10.55}, "formation_energy_with_fermi_level_in_mid_gap_eV": 0.42, "growth_for_these_energies": {"chemical_potentials_from_elements_at_0_K_eV": {"Mg": -1.76, "Be": 0.0}, "in_equilibrium_with": ["elemental Be", "solid MgI₂ from the Materials Project"]}}, "structure": {"cell": {"a": 5.985, "b": 11.329, "c": 6.01}, "sites": [["Be", "4a", 0, 0, 0.25], ["I", "8j", 0.224, 0.1186, 0]], "relaxed_in": "r²SCAN+rVV10", "starting_structure": "a measured one from the Crystallography Open Database"}, "ground_state": {"method": "r²SCAN+rVV10", "program": "our DFT code", "energy_above_hull_meV_per_atom": 13, "magnetic_order": "none"}, "notes_on_the_results": {"notes": ["Aligned by the mean electrostatic potential, HSE06's valence-band top lies 0.38 eV below r²SCAN+rVV10's, and its conduction-band bottom 0.19 eV above r²SCAN+rVV10's, whose gap is 4.21 eV with the supercell's settings. These values leave out spin–orbit coupling, which narrows the ground state's gap by 0.34 eV. Unless it is said below, a deep level stays put while those edges move, so its depth changes by that edge's shift.", "No negative state was found to be stable in the gap (though the crossing (0/−1) lies only 0.21 eV inside the conduction band).", "At a charge of 0, it has 4 I at 2.69 Å and 2 Be at 3.11 Å, where Be had 4 I at 2.42 Å and 2 Be at 3.01 Å. At a charge of +1 the defect has the localised hole. It is shared by two I, which close from 3.96 to 3.51 Å and hold 45% and 32% of its orbital.", "At a charge of −2 it or the atoms near it can rearrange, but the best such structure that was found misses being stable by 0.57 eV where it comes nearest: it has 1 Be at 2.37 Å and 1 I at 2.77 Å, where Be had 4 I at 2.42 Å (of which 3 I are now 3.36 to 4.44 Å away), and lies 2.2 Å off the site, and one Be atom has moved 1.1 Å towards the defect's site.", "By these energies the crystal can't form from I₂ at 1000 K and 1 bar (−1.06 eV for I), so the growth that needs the least of that gas is taken, whether or not it is the best.", "These further numbers aren't settled. The distortion that traps the hole costs 0.53 eV, so that its light would peak at 4.12 eV.", "A hole traps itself beside it by 0.13 eV, and in the perfect crystal by 0.20 eV, so the defect hardly binds it, and the energy and levels at a charge of +1 aren't counted.", "These numbers aren't settled, and are only for information. With the Fermi level at the valence-band top, the formation energy came out at 0.29 eV at a charge of +1. A localised carrier's energy is from an orbital of the distorted cell without it, and moves with its band edge from r²SCAN to HSE06. Counted from the valence-band top, the runs put the level (+1/0) at 0.13 eV.", "The remaining notes are on the crystal's structure and ground state.", "The crystal lies 13 meV per atom above another structure of this formula, a measured one (COD 1526855) in space group I4_1/acd."], "on_the_method": {"known_error": "This sort of defect wasn't checked systematically, but donors' levels deeper than 0.1 eV were 0.4 eV from measured ones on average, and anion vacancies' 0.6 eV; formation energies were 0.5 eV off for Schottky and Frenkel pairs, nearly all in halides, and a like calculation of neutral oxygen vacancies was 0.8 eV off."}}, "run_times": {"this_property": ["Our DFT code, r²SCAN single point, 2 runs (6 atoms): 6 s (48 k-points) and 10 s (200 k-points) on 4 vCPUs (AMD EPYC).", "Our DFT code, r²SCAN single point with band energies, 3 runs (6 atoms, 48 k-points): from 6 s (bands at 11 k-points) to 11 s (bands at 77 k-points) on 4 vCPUs (AMD EPYC), summing to 24 s.", "Our DFT code, HSE06 single point with band energies (6 atoms, 32 k-points, bands at 4 k-points): 47 s on 16 vCPUs (Intel Xeon).", "Our DFT code, r²SCAN single point with band energies (6 atoms, 5×5×5 k-mesh, bands at 4 k-points): 6 s on 4 vCPUs (Intel Xeon).", "Our DFT code, r²SCAN DFPT Γ-point phonons, permittivity and Born charges with their ground state (6 atoms, 48 k-points, further k-points of its own for the field's response): 17 s on 16 vCPUs (Intel Xeon).", "pydefect, finite-size charge corrections, 17 runs: 1 to 5 s each on 4 vCPUs (AMD EPYC), summing to 39 s.", "Its runs, timed or not, include those on the perfect crystal, and any on an element, but not those behind its hull of competing phases."]}}